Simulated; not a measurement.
{"formula": "KMgF3", "space_group": "Pm-3m", "property": "the elastic constants, and the bulk, shear and Young's moduli", "method": {"name": "small strains, starting from the crystal as relaxed in r²SCAN+D4", "program": "our DFT code", "run_in": "r²SCAN+D4", "as_run": ["Our DFT code strained the relaxed crystal, in r²SCAN+D4."], "in_general": "The cell is strained slightly along each independent direction, its atoms are relaxed, and the elastic constants are read from the stresses, in the ground state's own method and magnetic order. The moduli are Hill's means for a dense polycrystal at 0 K. They say how a perfect crystal gives at first, and nothing of when it yields or breaks. Our DFT code, VASP or ABINIT gives the forces and stresses, and our own scripts fit the constants to them. Outside our DFT code they also relax the atoms, and they correct VASP's stress for its cutoff."}, "notes": ["Our DFT code strained the relaxed crystal, in r²SCAN+D4."], "structure": {"cell": {"a": 3.973}, "sites": [["K", "1a", 0, 0, 0], ["Mg", "1b", 0.5, 0.5, 0.5], ["F", "3c", 0, 0.5, 0.5]], "relaxed_in": "r²SCAN+D4", "starting_structure": "a measured one from the Crystallography Open Database"}, "values": {"bulk_modulus_in_GPa": 79, "shear_modulus_in_GPa": 52, "Young's_modulus_in_GPa": 129}, "notes_on_the_results": {"notes": ["Elastic constants in GPa (atoms relaxed under strains of about 1%): C₁₁ = 152, C₁₂ = 42.8, C₄₄ = 50.7.", "A polycrystal, by Hill's mean: bulk modulus 79.2 GPa, shear modulus 52.3 GPa, Young's modulus 129 GPa, Poisson's ratio 0.23.", "A scan of these strained cells with the program dftd4 found no sharp step in D4."]}, "run_times": {"this_calculation": ["Our DFT code, r²SCAN+D4 relaxation in a fixed cell for the elastic constants, 3 runs (5 atoms, 250 k-points, 1 step): 3 to 4 s each on 4 vCPUs (AMD EPYC), summing to 11 s.", "dftd4, D4 dispersion coefficients under strain (5 atoms): 1 s on 4 vCPUs (AMD EPYC).", "Together these used 48 vCPU-seconds."]}}